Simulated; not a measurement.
{"formula": "AgFeBr5", "space_group": "C2/c", "property": "relaxed structure and formation energy", "method": {"name": "r²SCAN+U+rVV10 (U = 2.5 eV on Fe)", "program": "dft", "known_error": "On oxides and halides with a U in our tests, it missed measured formation enthalpies by 0.03 eV per atom and volumes by 2% on average. Its competing phases and elements may have used any of our builds. Put on one zero, their energies agreed within 0.13 meV per atom in nine of ten, but about one magnetic run in fifty ended in another state."}, "notes": ["A learned potential took the relaxation's first steps, and DFT finished it. No distortion of lower symmetry was looked for, except any that an order of spins or orbitals brings, so the crystal may be unstable against one.", "The hull is built from a list of measured and predicted phases of these elements, in the same method. Most of those were relaxed by a learned potential and then loosely by DFT, which in a few left the potential's cell as it was.", "The energies of the metals with a U, and of O₂, F₂ and Cl₂, each have a shift that is fitted to measured formation enthalpies.", "A label such as Br1 counts that element's sites, in the structure's order.", "The formation energy is relative to fcc Ag, Fe's fitted energy and solid Br₂.", "Our list of phases has no other structure of this formula, so none was compared.", "A non-collinear magnetic order, of which none was calculated, may be lower.", "r²SCAN+U+rVV10 can choose the wrong magnetic order, or give one to a crystal that really has none."], "caution": "Some of these results are doubtful; see the notes after them.", "values": {"formation_energy_eV_per_atom": -0.424, "energy_above_hull_meV_per_atom": 85, "band_gap_eV": 0.0, "states_at_fermi_level_per_eV_per_atom": 0.17, "unenhanced_sommerfeld_coefficient_mJ_per_K2_per_mol_of_atoms": 0.4, "density_g_per_cm3": 4.29, "volume_Å3_per_atom": 31.12, "magnetic_order": "antiferromagnetic", "kind_of_order_is_decided_in_this_method": true, "net_moment_μB_per_formula_unit": 0.0, "dimensions_of_bonding": 3, "is_polar": false, "nearest_neighbours_Å": {"Fe–Br": 2.32, "Ag–Br": 2.6}, "neighbours": {"Ag": "6 Br (2 at 2.60, 2 at 2.62 and 2 at 3.03 Å) [AgBr₆ octahedron, uneven bonds, angles 80 to 100°]", "Fe": "4 Br (2 at 2.32 and 2 at 2.39 Å) [FeBr₄ tetrahedron, angles 94 to 115°]", "Br1": "2 Ag at 2.60 Å (143° apart)", "Br2": "1 Fe at 2.32 Å and 1 Ag at 3.03 Å (Fe–Br–Ag 132°)", "Br3": "1 Fe at 2.39 Å and 1 Ag at 2.62 Å (Fe–Br–Ag 122°)"}, "lowest_mixture_of_other_formulas": [{"formula": "FeBr3", "space_group": "R-3", "share_of_atoms": 0.571, "formation_energy_eV_per_atom": -0.658, "structure_is_from": "the Materials Project"}, {"formula": "Ag3Br4", "space_group": "C2/m", "share_of_atoms": 0.333, "formation_energy_eV_per_atom": -0.397, "structure_is_by_analogy": true}, {"formula": "Br2", "share_of_atoms": 0.095}], "energy_above_that_mixture_meV_per_atom": 85}, "structure": {"cell": {"a": 9.765, "b": 10.345, "c": 9.865, "beta": 119.02}, "sites": [["Ag", "4a", 0, 0, 0], ["Fe", "4e", 0, 0.4073, 0.25], ["Br", "4e", 0, 0.921, 0.25], ["Br", "8f", 0.0309, 0.287, 0.4611], ["Br", "8f", 0.2047, 0.4349, 0.8416]], "relaxed_in": "r²SCAN+U+rVV10 (U = 2.5 eV on Fe)", "before_relaxation": {"source": "a calculated one from the Alexandria database", "space_group": "C2/c", "cell": {"a": 10.051, "b": 11.442, "c": 9.549, "beta": 117.89}, "sites": [["Ag", "4a", 0, 0, 0], ["Fe", "4e", 0, 0.3873, 0.25], ["Br", "4e", 0, 0.9068, 0.25], ["Br", "8f", 0.0112, 0.2724, 0.4551], ["Br", "8f", 0.1976, 0.4742, 0.8416]]}}, "notes_on_the_results": {"notes": ["The states at the Fermi level are averaged over about 0.1 eV. Its bands overlap so little that this average may be what gives it most of them, so they and the Sommerfeld coefficient are only rough.", "The crystal's relaxation moved far from the starting structure.", "Through its 6 Br, Ag shares corners with 2 Ag (Ag–Br–Ag 143°) and 4 Fe. Through its 4 Br, Fe shares corners with 4 Ag.", "Occupations of the d shells' natural orbitals, out of 1 for each spin, with U = 2.5 eV on Fe: Fe, majority 1.00 × 4, 0.99 and minority 0.30, 0.27, 0.26, 0.14, 0.11.", "The electrons with a U may settle in several states, and this is the lowest that a search found in this cell.", "Any gap is under 0.05 eV, as the valence and conduction bands touch or nearly do.", "The crystal comes out as a metal with its U, which suits insulators: a U favours moments, and an order of charges or orbitals that would open a gap can be missed."]}, "run_times": {"relaxation_and_ground_state": ["The learned potential PET-OMat, first guess at the structure, which DFT may not use (14 atoms): 11 s on 4 vCPUs (AMD EPYC).", "r²SCAN+U+rVV10 single point, 26 runs: from 9 s (14 atoms, 3×3×3 k-mesh, spin-polarised) to 2.4 min (28 atoms, 144 k-points, spin-polarised) on 16 vCPUs (Intel Xeon), summing to 12 min.", "r²SCAN+U+rVV10 search for the lowest filling of the orbitals (14 atoms, 9 k-points, spin-polarised, light settings): 44 s on 4 vCPUs (Intel Xeon).", "r²SCAN+U+rVV10 search for the lowest filling of the orbitals (28 atoms, 4 k-points, spin-polarised, light settings): 2.0 min on 16 vCPUs (Intel Xeon).", "r²SCAN+U+rVV10 relaxation, 2 runs (14 atoms, 96 k-points, spin-polarised): 40 s (10 steps) and 49 s (5 steps) on 16 vCPUs.", "r²SCAN+U+rVV10 single point with band energies, 3 runs (28 atoms, 144 k-points, spin-polarised): from 2.4 min (bands at 39 k-points) to 4.9 min (bands at 187 k-points) on 16 vCPUs, summing to 11 min.", "Together these used 7.0 vCPU-hours."]}}